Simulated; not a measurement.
{"formula": "Ce2Tc3Cu", "space_group": "C2/m", "property": "optical response and colour of a metal", "method": {"name": "r²SCAN", "program": "dft", "known_error": "In our tests on 21 metals, its reflectance near 633 nm missed the measured one by 4 percentage points in the median, but by 19 to 28 in copper, TiN and AuAl₂, and in an earlier test by 38 in VN."}, "notes": ["The spectrum is that of independent particles, without local fields or spin–orbit coupling. The free electrons' damping isn't calculated, but taken as 0.1 eV. The transitions between bands are smeared by 0.1 eV, and their lifetimes, which would smooth peaks and dips, are left out.", "A reflectance is a flat surface's at normal incidence, and the colour is that of its mirror reflection in daylight. They and ε are means over polarisations. The film is free-standing and has that mean ε, and the sunlight is AM1.5G. The sphere is far smaller than the wavelength, and a value for a range is a mean over photon energy.", "Correlation, which makes the electrons of a narrow f band heavier, is left out, so the real plasma energies are probably lower. r²SCAN misplaces the f levels of Ce, so the transitions from or to them are unreliable.", "The lowest plasmon is taken as the first energy at which ε₁ rises through zero with an ε₂ under 2, or under 5 if that zero is sharp. The strongest peak of energy loss can lie far higher. Over 8 eV ε₁ often grazes zero, so the plasmon can be many eV wide, and another zero could have counted. Its energy hasn't been tested against measurement.", "The remaining notes are on the crystal's structure and ground state.", "r²SCAN leaves the 4f electron of trivalent Ce at the Fermi level, which can make an insulator a metal. A partly filled 4f shell has several states in r²SCAN, and a calculation can end in one that is up to 0.1 eV per atom above the lowest."], "structure": {"cell": {"a": 8.593, "b": 5.53, "c": 5.459, "beta": 124.15}, "sites": [["Ce", "4i", 0.387, 0, 0.634], ["Tc", "2a", 0, 0, 0], ["Tc", "4e", 0.25, 0.25, 0], ["Cu", "2c", 0, 0, 0.5]], "relaxed_in": "r²SCAN", "starting_structure": "a calculated one from the Alexandria database"}, "values": {"unscreened_plasma_energy_of_free_electrons_eV": 3.43, "least_unscreened_plasma_energy_over_polarisations_eV": 2.71, "polarisation_of_plasmon_and_onset": "in the direction in which the crystal conducts best", "lowest_plasmon_eV": 12.42, "interband_onset_eV": null, "reflectance_percent": {"450 nm": 64, "550 nm": 63, "633 nm": 65, "650 nm": 65}, "permittivity_at_633_nm": {"ε1": -5.8, "ε2": 36}, "interband_ε2": {"0.5 eV": 99, "0.75 eV": 77, "1 eV": 68, "1.25 eV": 60, "1.5 eV": 51, "2 eV": 35, "3 eV": 22, "5 eV": 9.8}, "plasmonic_quality_−ε1/ε2_at_633_nm": 0.16, "colour_CIELAB": {"L*": 84, "a*": 1, "b*": 0, "C*": 1}, "sunlight_absorbed_by_an_opaque_piece_percent": 33, "daylight_through_a_10_nm_film_percent": 12, "width_of_hyperbolic_range_eV": 0.0, "absorption_of_a_small_sphere_in_water_um2_per_um3": {"400 to 700 nm": 9.2, "700 to 1350 nm": 2.7}, "mean_interband_ε2_from_800_to_2500_nm": 69}, "ground_state": {"method": "r²SCAN", "program": "dft", "energy_above_hull_meV_per_atom": 0, "magnetic_order": "none"}, "notes_on_the_results": {"notes": ["The free electrons' plasma energy is 3.43 eV (3.8 at 7° from a, 3.7 along b and 2.7 nearly perpendicular to the ab plane). The plasmon is given for light polarised in the direction in which the crystal conducts best. That polarisation's ε₁ first rises through zero at 0.44 eV, but with an ε₂ of 137 that is too damped to count as a plasmon. The lowest zero that is sharp, or has little loss, is the plasmon at 12.42 eV.", "For light polarised in the direction in which the crystal conducts best, the ε₂ of the transitions between bands is already over 1 at 0.3 eV, the lowest energy that is looked at, so no onset is given. A clear window, in which it stays under 1 just above the plasmon, is looked for only where the plasmon lies under 5 eV.", "At 633 nm, depending on the polarisation, the reflectance runs from 60 to 69%, a contrast of 9 points.", "The absorption of a small sphere of it in water has no strong, clear peak between 0.5 and 5 eV, but rises to 51 μm² per μm³ by 5 eV. The sphere's plasmon needs ε₁ near −3.5 and a small ε₂.", "From 0.34 eV to 0.75 eV, ε₁ is negative for one polarisation and positive for another, and that is the widest of several such stretches. But to count as hyperbolic it has to be larger in size than ε₂ in both, and no such range is 0.05 eV wide. Within that stretch it comes nearest at 0.40 eV, where ε is −19 + 130i at 17° from c and 15 + 110i at 51° from a."]}, "run_times": {"this_property": ["r²SCAN single point with independent-particle optics (6 atoms, 576 k-points, 117 bands, k·p interpolation between the k-points): 2.9 min on 4 vCPUs (Intel Xeon)."]}}